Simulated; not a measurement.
{"series": "Ions by the loss of Cl from MoCl(NCMe)ₙ, in the gas", "what_changes": "the number of NCMe ligands, n", "about": "These values are gathered from the members' own records, and the series may have further members that aren't given here. A pair of members is compared in the methods that have both. The methods disagree on it if two put it in opposite orders, each by more than any stated margin, and it's otherwise too close to tell if one is within that margin. Signs are counted likewise. A percentage is null where the mean size is within the margin. Agreement between methods doesn't show that they're right.", "quantities": [{"quantity": "the threshold at 0 K of dissociative attachment, with the electron on what is lost, in eV", "methods_and_checks": ["A threshold is the least energy that an electron has to bring for the parts at rest, with no barrier or resonance calculated, and a negative one means that the step gives out energy. Single points in PySCF, in a triple-zeta basis with diffuse functions (quadruple zeta for CCSD(T)), on ωB97X-D3(BJ) structures, with a shared spin–orbit shift and, unless the value is vertical, zero-point energy. A member may never have been made. Each ion has the lowest form that any start reached. Other isomers weren't searched for, and may lie lower. Thresholds of attachment aren't checked against measurements."], "members": [{"member": "e⁻ + MoCl → Mo + Cl⁻", "ωB97M-V": 0.26, "PBE0-D3(BJ)": 0.23, "r²SCAN-D4": 0.2, "B2GP-PLYP-D3(BJ)": 0.33, "CCSD(T)": 0.2}, {"member": "e⁻ + MoCl(NCMe) → Mo(NCMe) + Cl⁻", "note": "Mo(NCMe) has 1 further Mo–C contact at a bonding distance (2.03 Å). The quartet of MoCl(NCMe) lies too close to its sextet to be sure of its spin.", "ωB97M-V": 1.0, "PBE0-D3(BJ)": 0.98, "r²SCAN-D4": 0.94, "B2GP-PLYP-D3(BJ)": 1.06, "CCSD(T)": 1.01}, {"member": "e⁻ + MoCl(NCMe)2 → Mo(NCMe)2 + Cl⁻", "note": "MoCl(NCMe)2 has 2 further Mo–C contacts at a bonding distance (1.99 Å). Mo(NCMe)2 has 2 further Mo–C contacts at a bonding distance (2.01 Å).", "ωB97M-V": 1.03, "PBE0-D3(BJ)": 1.12, "r²SCAN-D4": 1.17, "B2GP-PLYP-D3(BJ)": 1.28, "CCSD(T)": 1.14}], "agreement": {"margin": 0.05, "all methods": {"on_each_member's_sign": {"agree": 3, "disagree": 0}, "on_each_pair's_order": {"agree": 2, "disagree": 0, "too_close_to_tell": 1}}, "PBE0-D3(BJ) against ωB97M-V": {"on_each_member's_sign": {"agree": 3, "disagree": 0}, "on_each_pair's_order": {"agree": 2, "disagree": 0, "too_close_to_tell": 1}, "mean_difference": 0.0133, "mean_absolute_difference_as_percent_of_the_mean_size": 6.1, "mean_absolute_difference_in_changes_between_members_as_percent_of_their_mean_size": 15.6}, "r²SCAN-D4 against ωB97M-V": {"on_each_member's_sign": {"agree": 3, "disagree": 0}, "on_each_pair's_order": {"agree": 2, "disagree": 0, "too_close_to_tell": 1}, "mean_difference": 0.00667, "mean_absolute_difference_as_percent_of_the_mean_size": 11.4, "mean_absolute_difference_in_changes_between_members_as_percent_of_their_mean_size": 26.0}, "B2GP-PLYP-D3(BJ) against ωB97M-V": {"on_each_member's_sign": {"agree": 3, "disagree": 0}, "on_each_pair's_order": {"agree": 2, "disagree": 0, "too_close_to_tell": 1}, "mean_difference": 0.127, "mean_absolute_difference_as_percent_of_the_mean_size": 16.6, "mean_absolute_difference_in_changes_between_members_as_percent_of_their_mean_size": 24.7}, "CCSD(T) against ωB97M-V": {"on_each_member's_sign": {"agree": 3, "disagree": 0}, "on_each_pair's_order": {"agree": 2, "disagree": 0, "too_close_to_tell": 1}, "mean_difference": 0.02, "mean_absolute_difference_as_percent_of_the_mean_size": 7.9, "mean_absolute_difference_in_changes_between_members_as_percent_of_their_mean_size": 22.1}}}, {"quantity": "the threshold at 0 K of dissociative ionisation, in eV", "methods_and_checks": ["A threshold is the least energy that an electron has to bring for the parts at rest, with no barrier or resonance calculated, and a negative one means that the step gives out energy. Single points in PySCF, in a triple-zeta basis with diffuse functions (quadruple zeta for CCSD(T)), on ωB97X-D3(BJ) structures, with a shared spin–orbit shift and, unless the value is vertical, zero-point energy. A member may never have been made. Each ion has the lowest form that any start reached. Other isomers weren't searched for, and may lie lower. The check that follows covers only the members that are marked as within it. On 16 measured thresholds of dissociative ionisation (of halomethanes, three hydrides and three carbonyls), ωB97M-V is off by a mean of 0.25 eV (2.1%), which passes the limit of 3% that was set beforehand, as do its trends."], "members": [{"member": "e⁻ + MoCl → Mo⁺ + Cl + 2 e⁻", "ωB97M-V": 10.76, "PBE0-D3(BJ)": 10.94, "r²SCAN-D4": 11.25, "B2GP-PLYP-D3(BJ)": 10.81, "CCSD(T)": 10.81}, {"member": "e⁻ + MoCl(NCMe) → Mo(NCMe)⁺ (rearranged) + Cl + 2 e⁻", "note": "Mo(NCMe)⁺ has 1 stretched or broken Mo–C bond (3.28 Å). So this value isn't comparable with an intact ion's. The quartet of MoCl(NCMe) lies too close to its sextet to be sure of its spin.", "ωB97M-V": 9.99, "PBE0-D3(BJ)": 10.15, "r²SCAN-D4": 10.32, "B2GP-PLYP-D3(BJ)": 10.08, "CCSD(T)": 10.12}, {"member": "e⁻ + MoCl(NCMe)2 → Mo(NCMe)2⁺ (rearranged) + Cl + 2 e⁻", "note": "MoCl(NCMe)2 has 2 further Mo–C contacts at a bonding distance (1.99 Å). Mo(NCMe)2⁺ has 2 stretched or broken Mo–C bonds (3.30 Å). So this value isn't comparable with an intact ion's. CCSD(T) is unsure, since its triples move it by 1.01 eV for this value.", "ωB97M-V": 9.73, "PBE0-D3(BJ)": 9.95, "r²SCAN-D4": 10.22, "B2GP-PLYP-D3(BJ)": 10.1, "CCSD(T)": 9.98}], "agreement": {"margin": 0.05, "all methods": {"on_each_member's_sign": {"agree": 3, "disagree": 0}, "on_each_pair's_order": {"agree": 2, "disagree": 0, "too_close_to_tell": 1}}, "PBE0-D3(BJ) against ωB97M-V": {"on_each_member's_sign": {"agree": 3, "disagree": 0}, "on_each_pair's_order": {"agree": 3, "disagree": 0}, "mean_difference": 0.187, "mean_absolute_difference_as_percent_of_the_mean_size": 1.8, "mean_absolute_difference_in_changes_between_members_as_percent_of_their_mean_size": 5.8}, "r²SCAN-D4 against ωB97M-V": {"on_each_member's_sign": {"agree": 3, "disagree": 0}, "on_each_pair's_order": {"agree": 3, "disagree": 0}, "mean_difference": 0.437, "mean_absolute_difference_as_percent_of_the_mean_size": 4.3, "mean_absolute_difference_in_changes_between_members_as_percent_of_their_mean_size": 15.5}, "B2GP-PLYP-D3(BJ) against ωB97M-V": {"on_each_member's_sign": {"agree": 3, "disagree": 0}, "on_each_pair's_order": {"agree": 2, "disagree": 0, "too_close_to_tell": 1}, "mean_difference": 0.17, "mean_absolute_difference_as_percent_of_the_mean_size": 1.7, "mean_absolute_difference_in_changes_between_members_as_percent_of_their_mean_size": 31.1}, "CCSD(T) against ωB97M-V": {"on_each_member's_sign": {"agree": 3, "disagree": 0}, "on_each_pair's_order": {"agree": 3, "disagree": 0}, "mean_difference": 0.143, "mean_absolute_difference_as_percent_of_the_mean_size": 1.4, "mean_absolute_difference_in_changes_between_members_as_percent_of_their_mean_size": 19.4}}}, {"quantity": "the threshold at 0 K of dissociative attachment, with the electron on what remains, in eV", "methods_and_checks": ["A threshold is the least energy that an electron has to bring for the parts at rest, with no barrier or resonance calculated, and a negative one means that the step gives out energy. Single points in PySCF, in a triple-zeta basis with diffuse functions (quadruple zeta for CCSD(T)), on ωB97X-D3(BJ) structures, with a shared spin–orbit shift and, unless the value is vertical, zero-point energy. A member may never have been made. Each ion has the lowest form that any start reached. Other isomers weren't searched for, and may lie lower. Thresholds of attachment aren't checked against measurements."], "members": [{"member": "e⁻ + MoCl → Mo⁻ + Cl", "ωB97M-V": 3.23, "PBE0-D3(BJ)": 3.4, "r²SCAN-D4": 3.44, "B2GP-PLYP-D3(BJ)": 3.27, "CCSD(T)": 3.02}, {"member": "e⁻ + MoCl(NCMe) → Mo(NCMe)⁻ (rearranged) + Cl", "note": "Mo(NCMe)⁻ has 1 stretched or broken Mo–N bond (3.40 Å), 1 stretched or broken C–C bond (4.50 Å) and 1 new Mo–C contact at a bonding distance (2.27 Å). So this value isn't comparable with an intact ion's. That form came from a start with a ligand already split, which anions with most other ligands didn't have. The quartet of MoCl(NCMe) lies too close to its sextet to be sure of its spin.", "ωB97M-V": 2.21, "PBE0-D3(BJ)": 2.42, "r²SCAN-D4": 2.46, "B2GP-PLYP-D3(BJ)": 2.27, "CCSD(T)": 2.11}, {"member": "e⁻ + MoCl(NCMe)2 → Mo(NCMe)2⁻ (rearranged) + Cl", "note": "MoCl(NCMe)2 has 2 further Mo–C contacts at a bonding distance (1.99 Å). Mo(NCMe)2⁻ has 1 stretched or broken Mo–N bond (3.36 Å), 1 stretched or broken C–C bond (3.06 Å) and 1 new Mo–C contact at a bonding distance (2.17 Å). So this value isn't comparable with an intact ion's. That form came from a start with a ligand already split, which anions with most other ligands didn't have. The methods disagree on the spin of Mo(NCMe)2⁻: the doublet is lower in B2GP-PLYP-D3(BJ), by up to 0.04 eV. The relaxed Mo(NCMe)2⁻ is taken as the quartet in every method.", "ωB97M-V": 2.53, "PBE0-D3(BJ)": 2.85, "r²SCAN-D4": 2.93, "B2GP-PLYP-D3(BJ)": 2.89, "CCSD(T)": 2.61}], "agreement": {"margin": 0.05, "all methods": {"on_each_member's_sign": {"agree": 3, "disagree": 0}, "on_each_pair's_order": {"agree": 3, "disagree": 0}}, "PBE0-D3(BJ) against ωB97M-V": {"on_each_member's_sign": {"agree": 3, "disagree": 0}, "on_each_pair's_order": {"agree": 3, "disagree": 0}, "mean_difference": 0.233, "mean_absolute_difference_as_percent_of_the_mean_size": 8.8, "mean_absolute_difference_in_changes_between_members_as_percent_of_their_mean_size": 14.7}, "r²SCAN-D4 against ωB97M-V": {"on_each_member's_sign": {"agree": 3, "disagree": 0}, "on_each_pair's_order": {"agree": 3, "disagree": 0}, "mean_difference": 0.287, "mean_absolute_difference_as_percent_of_the_mean_size": 10.8, "mean_absolute_difference_in_changes_between_members_as_percent_of_their_mean_size": 18.6}, "B2GP-PLYP-D3(BJ) against ωB97M-V": {"on_each_member's_sign": {"agree": 3, "disagree": 0}, "on_each_pair's_order": {"agree": 3, "disagree": 0}, "mean_difference": 0.153, "mean_absolute_difference_as_percent_of_the_mean_size": 5.8, "mean_absolute_difference_in_changes_between_members_as_percent_of_their_mean_size": 31.4}, "CCSD(T) against ωB97M-V": {"on_each_member's_sign": {"agree": 3, "disagree": 0}, "on_each_pair's_order": {"agree": 3, "disagree": 0}, "mean_difference": -0.0767, "mean_absolute_difference_as_percent_of_the_mean_size": 4.9, "mean_absolute_difference_in_changes_between_members_as_percent_of_their_mean_size": 28.4}}}]}